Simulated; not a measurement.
{"formula": "Rb2KCrF6", "space_group": "I4/m", "property": "phonon spectrum", "method": {"name": "harmonic phonons by finite displacements in r²SCAN+U", "program": "The DFT code for the forces and phonopy 4.13 for the interpolation, with our own scripts for the force constants and sums", "known_error": "In our tests of r²SCAN on magnetic insulators, mostly with a U, the highest optical frequency at Γ, without any longitudinal shift, was typically 1% from the measured one and at worst 35% (17 crystals), and the entropy, which lacks the spins' part, up to 22% too low (4)."}, "notes": ["The force constants are from frozen waves at 4 distinct wavevectors, on a superlattice that is at least 17 Å across.", "The LO–TO splitting is from Born charges and ε∞ found by perturbation theory with PBEsol+U, on the crystal as relaxed in PBEsol+U, with a U of 2.8 eV on Cr, so the longitudinal modes and the highest frequency are less sure than the rest.", "The optical frequencies at Γ are without the shift of the longitudinal modes.", "The sums over the modes are given whether or not the crystal survives to each temperature, and leave out anharmonicity, thermal expansion and the spins' part.", "An instability between the calculated wavevectors could be missed, as could a weak one to a uniform strain.", "The Debye temperature is that of a Debye spectrum with the same mean frequency, and can lie far from the usual one, which rests on the sound waves.", "The dispersion's lines are in the reciprocal axes of the conventional cell, and run from Γ up to the wave that doubles the primitive cell. A point with * is interpolated, which is least sure for the lowest branches, and can make a real mode imaginary. At ζ = 0 the longitudinal modes have their shift for that direction. Only the lowest and the highest modes are listed, and … stands for the rest.", "Wavevectors q are in the reciprocal axes of the conventional cell. After ≡ comes the shortest equivalent one.", "The remaining notes are on the crystal's structure and ground state.", "In our tests on five chlorides and bromides, the gap in r²SCAN with a U was up to 1.5 eV too narrow. We have tested no fluoride, whose gap may be several eV too narrow.", "r²SCAN+U can choose the wrong magnetic order, or give one to a crystal that really has none."], "caution": "Some of these results are doubtful; see the notes after them.", "values": {"has_imaginary_modes": null, "highest_frequency_cm-1": 596, "optical_frequencies_at_gamma_cm-1": [28, 28, 40, 46, 46, 46, 55, 56, 56, 56, 57, 59, 59, 60, 67, 69, 70, 70, 71, 71, 71, 71, 73, 74, 75, 77, 77, 78, 80, 81, 81, 84, 85, 85, 88, 88, 88, 90, 90, 92, 95, 95, 95, 98, 100, 103, 105, 105, 106, 107, 111, 111, 112, 116, 116, 116, 122, 122, 125, 126, 137, 166, 166, 166, 167, 176, 178, 178, 180, 185, 185, 186, 188, 191, 192, 192, 192, 192, 192, 197, 197, 197, 203, 205, 205, 205, 233, 234, 236, 237, 237, 247, 247, 249, 249, 250, 250, 251, 252, 252, 261, 261, 284, 286, 286, 287, 287, 295, 295, 299, 301, 301, 304, 314, 314, 314, 316, 423, 424, 427, 434, 434, 441, 458, 459, 459, 461, 503, 503, 504, 505, 510, 510, 511, 517, 517, 526, 529, 530, 541, 542, 542, 544, 557, 564, 564, 579], "highest_longitudinal_frequency_at_gamma_cm-1": 593, "frequencies_at_zone_boundary_cm-1": {"q = (1/2, 1/2, 0)": [14, 30, 33, 35, 38, 42, 43, 46, 48, 52, 54, 56, 58, 58, 60, 61, 61, 63, 64, 67, 68, 69, 71, 71, 72, 72, 74, 75, 76, 76, 77, 79, 80, 82, 82, 82, 82, 90, 90, 91, 92, 93, 95, 95, 96, 98, 99, 100, 102, 103, 104, 105, 108, 109, 111, 111, 115, 116, 117, 118, 122, 128, 135, 152, 165, 165, 167, 168, 175, 177, 182, 186, 186, 187, 188, 189, 191, 192, 192, 192, 192, 195, 195, 196, 201, 203, 205, 206, 209, 232, 234, 235, 237, 240, 240, 244, 246, 250, 250, 251, 253, 254, 257, 259, 268, 284, 285, 287, 288, 290, 294, 294, 295, 299, 302, 304, 310, 313, 317, 319, 424, 425, 426, 435, 436, 442, 453, 458, 458, 471, 500, 502, 504, 505, 510, 510, 515, 516, 525, 527, 530, 539, 541, 542, 544, 545, 562, 563, 578, 596], "q = (0, 0, 1) ≡ (1, 0, 0)": [21, 21, 37, 38, 44, 47, 47, 48, 48, 50, 51, 54, 58, 58, 60, 60, 63, 66, 66, 66, 69, 69, 70, 71, 74, 74, 74, 74, 74, 76, 77, 77, 79, 80, 80, 83, 83, 83, 83, 89, 89, 89, 92, 92, 97, 98, 98, 98, 98, 100, 103, 103, 109, 111, 112, 115, 117, 117, 125, 125, 128, 128, 140, 156, 163, 166, 166, 169, 176, 179, 179, 185, 185, 186, 188, 190, 191, 191, 192, 193, 193, 193, 193, 197, 197, 201, 205, 206, 206, 232, 234, 234, 235, 238, 244, 244, 244, 244, 248, 251, 253, 261, 262, 262, 263, 285, 286, 286, 288, 292, 292, 295, 295, 295, 303, 310, 310, 312, 313, 319, 424, 427, 427, 428, 441, 443, 451, 461, 461, 469, 500, 500, 502, 505, 506, 506, 516, 522, 527, 531, 531, 533, 543, 543, 543, 543, 569, 569, 572, 591], "q = (1/2, 0, 1/2)": [26, 30, 41, 42, 47, 48, 49, 49, 50, 52, 57, 57, 58, 59, 60, 62, 64, 64, 65, 68, 69, 70, 72, 73, 74, 75, 76, 76, 76, 77, 80, 80, 81, 81, 83, 84, 85, 86, 89, 90, 91, 93, 96, 97, 97, 98, 100, 100, 102, 103, 104, 106, 109, 111, 112, 115, 115, 117, 121, 125, 127, 135, 142, 153, 162, 163, 165, 166, 166, 175, 178, 182, 183, 185, 187, 187, 188, 190, 191, 193, 194, 194, 196, 197, 200, 203, 205, 206, 207, 233, 238, 238, 240, 242, 242, 245, 247, 248, 250, 250, 252, 254, 258, 262, 269, 285, 286, 286, 287, 287, 289, 294, 294, 298, 300, 304, 309, 312, 316, 316, 424, 426, 428, 429, 431, 439, 453, 454, 457, 460, 497, 501, 501, 502, 505, 511, 526, 527, 527, 532, 537, 541, 543, 543, 544, 557, 566, 568, 573, 594]}, "dispersion_cm-1": {"(ζ, 0, 0)": {"ζ = 0": [0, 0, 0, 28, 28, 40, 46, 46, 46, 55, 56, 56, 57, 57, 59, 59, 60, 67, 69, 70, "…", 547, 557, 564, 579, 593], "ζ = 1/2*": [18, 24, 27, 30, 42, 45, 46, 47, 49, 50, 54, 55, 56, 57, 58, "…", 545, 559, 566, 576, 594], "ζ = 1": [21, 21, 37, 38, 44, 47, 47, 49, 49, 50, 51, 54, 58, 58, 60, 60, 63, 65, 66, 66, 69, 69, "…", 533, 543, 543, 543, 543, 569, 569, 572, 591]}, "(ζ, ζ, 0)": {"ζ = 0": [0, 0, 0, 28, 28, 40, 46, 46, 46, 55, 56, 56, 57, 57, 59, 59, 60, 67, 69, 70, "…", 547, 557, 564, 579, 593], "ζ = 1/4*": [13, 19, 26, 30, 34, 42, 44, 45, 49, 51, 54, 55, 57, 57, 58, "…", 546, 557, 566, 578, 595], "ζ = 1/2": [14, 30, 33, 35, 38, 42, 43, 46, 48, 52, 53, 56, 58, 58, 60, "…", 545, 562, 563, 578, 596]}, "(0, 0, ζ)": {"ζ = 0": [0, 0, 0, 28, 28, 41, 46, 46, 46, 55, 56, 56, 56, 57, 59, 59, 62, 67, 69, 70, 70, 71, "…", 544, 557, 564, 564, 572, 579], "ζ = 1/2*": [24, 24, 44, 44, 44, 48, 48, 49, 52, 56, 56, 56, 57, 60, 62, 62, 64, 65, 66, 66, 67, "…", 543, 559, 568, 569, 569, 591], "ζ = 1": [21, 21, 37, 38, 44, 47, 47, 49, 49, 50, 51, 54, 58, 58, 60, 60, 63, 65, 66, 66, 69, 69, "…", 533, 543, 543, 543, 543, 569, 569, 572, 591]}}, "density_of_states": {"bin_width_cm-1": 40, "percent_of_modes": [2, 19, 18, 4, 14, 6, 8, 10, 0, 0, 4, 3, 5, 6, 3]}, "mean_frequency_cm-1": 223, "mean_frequency_by_element_cm-1": {"Rb": 77, "K": 156, "Cr": 342, "F": 263}, "debye_temperature_of_the_mean_frequency_K": 428, "widest_gap_cm-1": 104, "branch_groups": [{"branches": 89, "range_cm-1": [0, 217], "kinetic_energy_percent": {"F": 45, "Rb": 34, "K": 16}}, {"branches": 16, "range_cm-1": [232, 269], "kinetic_energy_percent": {"F": 98}}, {"branches": 15, "range_cm-1": [284, 319], "kinetic_energy_percent": {"F": 76, "Cr": 21}}, {"branches": 6, "range_cm-1": [423, 443], "kinetic_energy_percent": {"F": 99}}, {"branches": 4, "range_cm-1": [451, 471], "kinetic_energy_percent": {"F": 98}}, {"branches": 20, "range_cm-1": [497, 596], "kinetic_energy_percent": {"F": 65, "Cr": 34}}], "zero_point_energy_meV_per_atom": 41.4, "vibrational_free_energy_meV_per_atom": {"50 K": 41, "100 K": 36, "200 K": 18, "298 K": -11, "600 K": -138, "1000 K": -366}, "vibrational_entropy_J_per_K_mol_atoms": {"50 K": 4.7, "100 K": 12.0, "200 K": 23.5, "298 K": 31.9, "600 K": 48.1, "1000 K": 60.6}, "isochoric_heat_capacity_J_per_K_mol_atoms": {"50 K": 7.6, "100 K": 13.6, "200 K": 19.5, "298 K": 22.0, "600 K": 24.1, "1000 K": 24.6}, "isochoric_specific_heat_at_298_K_J_per_g_K": 0.584, "mean_on_site_force_constant_N_per_m": {"Rb": 35, "K": 64, "Cr": 470, "F": 105}, "rms_displacement_along_one_axis_at_298_K_Å": null, "rms_displacement_along_one_axis_at_0_K_Å": null, "rms_displacement_by_axis_at_298_K_Å": null}, "structure": {"cell": {"a": 13.723, "c": 8.883}, "sites": [["Rb", "4d", 0, 0.5, 0.25], ["Rb", "16i", 0.1062, 0.2124, 0.2255], ["K", "2a", 0, 0, 0], ["K", "8h", 0.237, 0.4129, 0], ["Cr", "2b", 0, 0, 0.5], ["Cr", "8h", 0.0951, 0.6962, 0], ["F", "4e", 0, 0, 0.2846], ["F", "8h", 0.0386, 0.3463, 0], ["F", "8h", 0.0522, 0.8284, 0], ["F", "8h", 0.1375, 0.5648, 0], ["F", "8h", 0.228, 0.7413, 0], ["F", "8h", 0.3743, 0.5624, 0], ["F", "16i", 0.0958, 0.6991, 0.2169]], "relaxed_in": "r²SCAN+U (U = 1 eV on Cr)", "starting_structure": "a calculated one from the Materials Project"}, "ground_state": {"method": "r²SCAN+U", "program": "dft", "energy_above_hull_meV_per_atom": 0, "magnetic_order": "ferromagnetic", "kind_of_order_is_decided_in_this_method": false}, "notes_on_the_results": {"notes": ["The zone's boundary is listed only where a wave doubles the cell. The softest mode there has 47% of its kinetic energy on F and 45% on Rb. F moves furthest.", "A mode at Γ or on the zone's boundary is too soft, beside the calculation's noise, to be sure of its frequency or that it's real, so the displacements are unsettled and may be far off, and the sums at 50 to 200 K are less sure than the rest.", "The forces are those of its calculated ferromagnetic order at 0 K.", "The remaining notes are on the crystal's structure and ground state.", "The magnetic order is undecided, since the lowest states are too close to rank with confidence.", "The gap depends on the order: in r²SCAN+U and on the same k-points, another state, with opposed spins and no net moment, has a gap that is 0.07 eV wider."]}, "run_times": {"this_property": ["r²SCAN+U single point, 195 runs (spin-polarised): from 31 s (50 atoms, 24 k-points) to 4.2 min (100 atoms, 12 k-points) on 16 vCPUs, summing to 5.8 h.", "PBEsol+U single point, 2 runs (50 atoms, spin-polarised): 16 s (3×3×3 k-mesh) and 20 s (45 k-points) on 16 vCPUs (AMD EPYC).", "PBEsol+U relaxation (50 atoms, 3×3×3 k-mesh, spin-polarised, 4 steps): 23 s on 16 vCPUs (AMD EPYC).", "PBEsol+U single point with band energies, 3 runs (50 atoms, 45 k-points, spin-polarised): from 46 s (bands at 29 k-points) to 59 s (bands at 41 k-points) on 16 vCPUs (AMD EPYC), summing to 2.5 min.", "PBEsol+U DFPT permittivity and Born charges with their ground state (50 atoms, 3×3×3 k-mesh, further k-points of its own for the field's response, spin-polarised): 1.9 min on 16 vCPUs (AMD EPYC).", "phonopy, phonon spectrum and thermal properties from given force constants (50 atoms): 31 s on 4 vCPUs (AMD EPYC).", "phonopy, phonon density of states from given force constants (50 atoms): 13 s on 4 vCPUs (AMD EPYC).", "phonopy, phonon dispersion from given force constants (50 atoms): 4 s on 4 vCPUs (AMD EPYC).", "Together these used 94 vCPU-hours."]}}